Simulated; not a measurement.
{"formula": "ZnGeAs2", "space_group": "I-42d", "property": "sound speeds, the Debye temperature, and rough estimates of the thermal conductivity", "method": {"name": "Christoffel's equation for sound, starting from the crystal as relaxed in revPBE", "program": "dft", "run_in": "revPBE", "by_quantity": ["Debye temperature, longitudinal speed of sound, transverse speed of sound: revPBE, from the elastic constants"], "in_general": "The elastic constants, from strained cells in the ground state's own method, give the speeds and the Debye temperature. Cahill's model gives the conductivity of a glass, and Slack's formula a rough one for the crystal, with no scattering calculated and the anharmonicity guessed from Poisson's ratio. In our test on 51 measured crystals, with r²SCAN's elastic constants, Slack's was typically off by a factor of 2.6, either way. The ground state's own program gives the stresses. Our own scripts fit the elastic constants to them, and apply the published formulas."}, "values": {"longitudinal_sound_speed_of_a_polycrystal_in_km/s": 4.56, "shear_sound_speed_of_a_polycrystal_in_km/s": 2.69, "Debye_mean_of_the_sound_speeds_in_km/s": 2.96, "highest_sound_speed_in_any_direction_in_km/s": 4.84, "lowest_sound_speed_in_any_direction_in_km/s": 2.23, "acoustic_impedance_of_a_polycrystal_in_MRayl": 22.7, "Debye_temperature_from_the_elastic_constants_in_K": 305, "least_lattice_thermal_conductivity_at_300_K_by_Cahill's_model_in_W/(m_K)": 0.62, "lattice_thermal_conductivity_at_300_K_by_Slack's_formula_in_W/(m_K)": null}, "structure": {"cell": {"a": 5.796, "c": 11.438}, "sites": [["Zn", "4a", 0, 0, 0], ["Ge", "4b", 0, 0, 0.5], ["As", "8d", 0.2511, 0.25, 0.125]], "relaxed_in": "revPBE", "starting_structure": "a measured one from the Crystallography Open Database"}, "notes_on_the_results": {"notes": ["Sound, from the elastic constants by the DFT code's revPBE: in a polycrystal 4.56 km/s lengthwise and 2.69 in shear, from a bulk modulus of 55.2 GPa, a shear modulus of 36.0 GPa and a density of 4.97 g/cm³. Its acoustic impedance is 22.7 MRayl.", "The three waves' speeds in km/s are 4.22, 3.06 and 3.02 along a; 4.21, 3.06 and 3.06 along c. Over all directions they range from 2.23 to 4.84.", "Debye temperature: 305 K, from a mean speed of 2.96 km/s, which is over the single crystal's directions and weights the slowest waves most.", "Cahill's model gives 0.62 W/(m K) at 300 K for the conductivity that its lattice would have as a glass, which is roughly the least that it could have.", "In revPBE it is a metal, whose electrons carry and scatter heat, so Slack's estimate is left out."]}, "run_times": {"this_calculation": ["revPBE relaxation in a fixed cell for the elastic constants, 4 runs (8 atoms, 12×12×12 k-mesh): from 1.7 min (6 steps) to 5.5 min (4 steps) on 16 vCPUs (Intel Xeon), summing to 13 min."]}}